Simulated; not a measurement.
{"property": "capture of carriers at a defect's level", "host": "4H-SiC", "formula": "SiC", "space_group": "P6_3mc", "defect": "Ti on a site of Si next to a vacancy of Si", "symbol": "Ti_Si–v_Si", "level": "(0/-1)", "lies_on": "the hexagonal site of Si and the quasi-cubic site of Si", "series": ["Capture at the levels of Ti_Si–v_Si in 4H-SiC", "Capture at the (0/-1) level of Ti_Si in 4H-SiC, alone and with a neighbouring defect", "Capture at the (0/-1) level of v_Si in 4H-SiC, alone and with a neighbouring defect"], "method": "Every value is calculated by DFT, and not measured, in our plane-wave PAW DFT code. Each is under its method's name: the screened hybrid HSE06; DD-r²SCAN, which is r²SCAN with a share of 1/ε∞ = 0.151 of unscreened exact exchange; the middle-range hybrid HISS; or plain r²SCAN, whose gap is too narrow. The cell has 160 sites, on r²SCAN's lattice, with a shifted 2×2×2 k-mesh and smooth cutoffs centred on 390 eV (HSE06, DD-r²SCAN, HISS and r²SCAN). Each charge's start came from a search of many sites, shapes and spins in r²SCAN and HSE06, on an earlier build. HSE06 relaxed those starts. To find two states that a downhill path joins, one charge's structure is then given the other charge and relaxed. Each method relaxed both states at those spins, and followed each along the line through the minima, with closed shells kept unpolarised. Lower electronic states were searched for at both minima's structures, and not at the other points. The points take a looser SCF tolerance than the default, which moved a test's energy by under 0.2 meV. Where the carrier leaves its orbital on the defect, the difference of the two curves is extended as a straight line. Levels have Kumagai and Oba's correction (Phys. Rev. B 89, 195205), and count from that method's own band edges. The ions beyond the cell are added, as a second vibration that a point charge displaces, to the relaxation energies, Huang–Rhys factors, light, barriers and cross-sections. Cross-sections follow Alkauskas, Yan and Van de Walle (Phys. Rev. B 90, 075202), on each method's anharmonic curves. All take HSE06's electron–phonon coupling with the bands within 26 meV of the edge, uncorrected for the cell's charge, and a point charge's Sommerfeld factor at HSE06's harmonic mean mass. That analysis is by our own code. There is no spin–orbit coupling, dispersion term, vibrational entropy or narrowing of the gap by vibrations.", "lab_check": {"result": "This kind missed most of the marks that were set before it was compared with measurements. Only its levels passed. The figures are HSE06's, mostly for Si, Ge and GaN, and no gate oxide or silicon nitride was checked.", "levels": "Passed in HSE06 and DD-r²SCAN, and missed in the other two. 55 of 57 were found, and missed by 0.13 eV on average (10% of the gap), and by up to 0.67. DD-r²SCAN's missed by 0.13, HISS's by 0.18 and r²SCAN's by 0.28. Differences within a host missed by 0.14 eV, which is 90% of their mean size, though those over 0.2 eV had the right sign in 93% of pairs. The only three in oxides (Ga₂O₃ and ZnO) were all about 0.4 eV too shallow (34 to 71% of their depth). HSE06's gaps of GaN and AlN are 8% too narrow, and the other hybrids' 5 to 16% too wide. Oxides' gaps may be further off.", "relaxation_energies": "Missed. 20 were too large by 0.17 eV on average (53% of the measured mean), as an offset and not a factor, and the other hybrids' were larger still. In GaN about 0.07 eV of that comes from how the measured ones are defined. Changes within a host were good to 28%, and those over 0.1 eV had the right sign in 96% of pairs. Ten phonon energies were 37% too low, largely as they leave out the ions beyond the cell.", "light": "Missed. All 16 energies were too low, by 0.45 eV on average (17%; DD-r²SCAN's missed by 12% and HISS's by 11%) and by up to 1.3 in ZnO, though changes over 0.2 eV within a host all had the right sign. Ten widths in GaN were within 11% on average, but their order was unreliable.", "cross_sections": "Missed badly. 30 of 44 got a value. The 16 that release under three times their relaxation energy were off by a median factor of 10, and by up to 10⁵. The other 14 were off by a median factor of about 6,000, and by up to 10¹⁰ or more, nearly all too low, as were all 7 at attractive centres.", "barriers": "Missed. The cross-sections' own had a value for only 11, which missed by 0.02 eV on average, or as much as their size. Of the 16 classical barriers on the curves, 8 were under 0.1 eV, and the rest were 0.12 to 2.3 eV. So a high barrier or a small cross-section here doesn't show that the real capture is slow."}, "known_error": "A random sample, of 69 levels of 25 defects, was repeated in HSE06 in a cell about twice as large, at one k-point. In gaps over 2 eV the levels moved by 0.3% of the gap on average, the relaxation energies by 1.5% of their mean and the barriers by 5% of theirs. In narrower gaps those were 1.3%, 7% and 27%, the last mostly in a few cases. Cross-sections typically moved under twofold, but at worst by over 10⁵ (in Ge). By the later, fuller set of those repeats, about one in nine distances between the minima, and one in seven Huang–Rhys factors, moved by 10% or more. Searching 26 crossings in all coordinates changed their barriers by about 20% of their mean, and lowered 5 by over 0.1 eV. In a small cell, VASP's HSE06 repeated 172 sums of the two relaxation energies to 0.3% of their mean in the wider gaps, and to 0.5% in the narrower. In one more it ended in another electronic state, and was 55% higher. A barrier that rests on an extended curve is rough. Searching 61 defects again, with three times the random moves, found a lower state at 7 of their 183 stable charges (4%).", "definitions": "Q is the mass-weighted distance along the straight line from the higher charge's minimum (x = 0) to the lower's (x = 1). A charge's relaxation energy is its energy at the other's structure above its own minimum. Its phonon energy is from the cell's curvature along Q about that minimum, and its Huang–Rhys factor counts the phonons in its relaxation. A barrier on the curves is the least classical energy at which the two states meet, with the carrier at its band's edge. Tunnelling or a crossing off the line can make a real activation energy far lower, and a repulsive centre's field adds to it. Marcus's is (released − λ)²/4λ, for the mean relaxation energy λ, where the two are within twofold. A capture is inverted if it releases more than the final charge's relaxation energy. Light's energies are vertical ones, between the level and that band's edge. They're given where they lie in the gap and both charges keep the carrier on the defect, and don't show that it glows. A width is at half height, for a Gaussian. It takes one vibration along the line for all those in the cell, and so is narrower than they would give wherever soft and stiff ones both take part. A cross-section is for direct capture by many phonons alone, into one final structure, and is the coefficient over √(3kT/m), with the density-of-states mass. It leaves out capture through excited or hydrogen-like states, other vibrations, Auger capture and light, so a real one can be far larger. The carrier is taken to be in its band, though many oxides trap holes by themselves. A host's atom between the sites, with an empty site beside it, has sometimes just swung aside by about 1 Å, with its bonds whole. A small v is a vacancy.", "notes_with_values_in_HSE06_unless_they_name_another_method": ["Some of these results are doubtful; see the notes after them."], "band_gap_eV": {"HSE06": 3.14, "DD-r²SCAN": 3.5, "HISS": 3.68, "r²SCAN": 2.61}, "level_above_valence_band_eV": {"HSE06": 1.02, "DD-r²SCAN": 1.2, "HISS": 1.44, "r²SCAN": 0.63}, "distance_between_the_minima_u½Å": {"HSE06": 0.62, "DD-r²SCAN": 0.63, "HISS": 0.73, "r²SCAN": 0.55}, "longest_move_of_an_atom_Å": {"HSE06": 0.05, "DD-r²SCAN": 0.05, "HISS": 0.06, "r²SCAN": 0.04}, "part_of_each_relaxation_energy_from_ions_beyond_the_cell_eV": 0.09, "states": [{"charge": 0, "net_spin_μB": 2, "structure_in_HSE06": "One Ti lies on a 4-fold site of Si, with 4 C at 1.98 to 2.05 Å. A 4-fold site of Si is empty, 2.99 Å from the Ti.", "relaxation_energy_eV": {"HSE06": 0.25, "DD-r²SCAN": 0.26, "HISS": 0.33, "r²SCAN": 0.22}, "phonon_energy_meV": {"HSE06": 59, "DD-r²SCAN": 60, "HISS": 61, "r²SCAN": 60}, "Huang_Rhys_factor": {"HSE06": 3.4, "DD-r²SCAN": 3.7, "HISS": 4.7, "r²SCAN": 2.9}}, {"charge": -1, "net_spin_μB": 3, "structure_in_HSE06": "One Ti lies on a 4-fold site of Si, with 4 C at 1.91 to 2.08 Å. A 4-fold site of Si is empty, 2.95 Å from the Ti.", "relaxation_energy_eV": {"HSE06": 0.24, "DD-r²SCAN": 0.25, "HISS": 0.3, "r²SCAN": 0.22}, "phonon_energy_meV": {"HSE06": 59, "DD-r²SCAN": 60, "HISS": 59, "r²SCAN": 61}, "Huang_Rhys_factor": {"HSE06": 3.4, "DD-r²SCAN": 3.5, "HISS": 4.2, "r²SCAN": 2.9}}], "electron_capture": {"reaction": "Ti_Si–v_Si(0) + e⁻ → Ti_Si–v_Si(-1)", "centre": "neutral", "energy_released_eV": {"HSE06": 2.12, "DD-r²SCAN": 2.3, "HISS": 2.24, "r²SCAN": 1.97}, "barrier_on_the_curves_eV": {"HSE06": "over 2.5", "DD-r²SCAN": "over 2.5", "HISS": "over 2.5", "r²SCAN": "over 2.5"}, "Marcus's_barrier_eV": {"HSE06": "over 2.5", "DD-r²SCAN": "over 2.5", "HISS": "over 2.5", "r²SCAN": "over 2.5"}, "emitted_light_eV": {"HSE06": 1.88, "DD-r²SCAN": 2.05, "HISS": 1.94, "r²SCAN": 1.75}, "its_width_at_0_K_eV": {"HSE06": 0.33, "DD-r²SCAN": 0.33, "HISS": 0.34, "r²SCAN": 0.32}, "absorbed_light_that_frees_the_carrier_eV": {"HSE06": 2.37, "DD-r²SCAN": 2.57, "HISS": 2.57, "r²SCAN": 2.19}, "doubts_on_the_cross_section": "In HSE06 the capture releases over three times its relaxation energy, where one vibration gives far too little, and other routes usually take over.", "direct_multiphonon_cross_section_at_300_K_cm²": {"HSE06": "under 1e-24", "DD-r²SCAN": "under 1e-24", "HISS": "under 1e-24", "r²SCAN": "under 1e-24"}, "in_HSE06": {"coupling_eV_per_u½Å": 0.0082, "coupling_taken_at": "Ti_Si–v_Si(-1)", "Sommerfeld_factor_at_300_K": 1.0}}, "hole_capture": {"reaction": "Ti_Si–v_Si(-1) + h⁺ → Ti_Si–v_Si(0)", "centre": "attractive", "energy_released_eV": {"HSE06": 1.02, "DD-r²SCAN": 1.2, "HISS": 1.44, "r²SCAN": 0.63}, "Marcus's_barrier_eV": {"HSE06": 0.61, "DD-r²SCAN": 0.85, "HISS": 1.03, "r²SCAN": 0.2}, "emitted_light_eV": {"HSE06": 0.77, "DD-r²SCAN": 0.94, "HISS": 1.11, "r²SCAN": 0.42}, "its_width_at_0_K_eV": {"HSE06": 0.33, "DD-r²SCAN": 0.35, "HISS": 0.38, "r²SCAN": 0.32}, "absorbed_light_that_frees_the_carrier_eV": {"HSE06": 1.26, "DD-r²SCAN": 1.45, "HISS": 1.74, "r²SCAN": 0.85}, "doubts_on_the_cross_section": "In HSE06 the capture releases over three times its relaxation energy, where one vibration gives far too little, and other routes usually take over. An attractive centre often captures much faster through its hydrogen-like states.", "direct_multiphonon_cross_section_at_300_K_cm²": {"HSE06": 2.3e-18, "DD-r²SCAN": 2.6e-19, "HISS": 5.4e-20, "r²SCAN": 1.5e-16}, "its_range_among_the_hybrids_in_decades": 1.6, "in_HSE06": {"coupling_eV_per_u½Å": 0.009, "coupling_taken_at": "Ti_Si–v_Si(0)", "Sommerfeld_factor_at_300_K": 13.0, "coefficient_at_300_K_cm³_per_s": 2.1e-11, "cross_section_cm²": {"150 K": 3.2e-18, "450 K": 2.8e-18}, "its_activation_energy_near_300_K_eV": 0.0}}, "agreement_between_methods": {"the_level_lies": {"in the gap's lower half": "HSE06, DD-r²SCAN, HISS and r²SCAN"}, "the_lower_barrier_on_the_curves_is": {"the hole's": "HSE06, DD-r²SCAN, HISS and r²SCAN"}, "the_electron's_capture_is": {"inverted": "HSE06, DD-r²SCAN, HISS and r²SCAN"}, "the_hole's_capture_is": {"inverted": "HSE06, DD-r²SCAN, HISS and r²SCAN"}, "range_of_λ_among_the_hybrids_as_percent_of_its_mean": 24}, "atoms_in_HSE06": {"orbital_that_takes_the_carrier": "By Löwdin's projections at x = 0.5 and one k-point, which can make like atoms differ, it has 61% on C1 (mostly p) and 13% on Ti1 (mostly d), and 4% on the half of the atoms that is furthest from the defect.", "bonds_and_near_distances_that_change_most_Å_from_0_to_-1": ["C1–Ti1 1.976 → 1.912", "C1–C7 3.389 → 3.336", "C7–C5 3.440 → 3.395", "C6–C7 3.451 → 3.406", "C4–Ti1 2.049 → 2.078", "Si2–C1 1.842 → 1.816", "C1–Si1 1.842 → 1.816", "C3–Ti1 1.991 → 2.011", "C2–Ti1 1.988 → 2.008"], "shortest_distances_between_a_vacancy's_neighbours_Å": ["C–C 3.27 → 3.25 (3.09 in the perfect crystal)", "C–C 3.27 → 3.25 (3.09 in the perfect crystal)", "C–C 3.39 → 3.34 (3.09 in the perfect crystal)", "C–C 3.43 → 3.39 (3.08 in the perfect crystal)", "C–C 3.44 → 3.39 (3.08 in the perfect crystal)", "C–C 3.45 → 3.41 (3.08 in the perfect crystal)"], "columns": "atom | place at x = 0, in Å from the defect's middle | move to x = 1, in Å | moments at x = 0 and 1, in μB | Bader charges likewise", "nearest_atoms": ["Ti1 | 0.77 -0.45 1.20 | -0.03 0.02 -0.02 | -0.07 0.06 | 1.89 1.87", "C1 | -0.90 0.52 0.78 | 0.03 -0.01 -0.02 | -0.46 0.28 | -1.94 -2.17", "C2 | 0.76 -2.36 0.66 | -0.01 -0.01 0.00 | 0.00 0.00 | -2.64 -2.67", "C3 | 2.43 0.52 0.66 | 0.00 0.01 0.00 | 0.00 0.00 | -2.64 -2.67", "C4 | 0.77 -0.44 3.25 | 0.00 0.00 0.01 | 0.00 0.01 | -2.64 -2.67", "C5 | -0.77 2.42 -1.88 | 0.00 -0.03 0.00 | 0.57 0.54 | -2.25 -2.31", "C6 | -2.49 -0.55 -1.88 | 0.02 0.01 0.00 | 0.57 0.54 | -2.25 -2.31", "C7 | 0.96 -0.55 -1.85 | -0.02 0.01 0.00 | 0.57 0.53 | -2.25 -2.32", "Si1 | -0.79 2.27 1.31 | 0.01 -0.05 0.00 | -0.04 0.03 | 2.87 2.87", "Si2 | -2.38 -0.45 1.30 | 0.04 0.02 0.00 | -0.04 0.03 | 2.87 2.87"]}, "curves_in_HSE06": {"columns": "x | Q in u½Å | the cell's energy in eV above its own minimum, of Ti_Si–v_Si(0) | of Ti_Si–v_Si(-1). Brackets mark a point that the curve leaves out, as one charge's electrons are changing their state there or before it, and a dash one that wasn't obtained.", "points": ["-4.23 | -2.61 | 2.590 | 3.868", "-3.07 | -1.89 | 1.391 | 2.392", "-1.98 | -1.22 | 0.593 | 1.314", "-0.94 | -0.58 | 0.137 | 0.571", "0.00 | 0.00 | 0.000 | 0.155", "0.25 | 0.15 | 0.010 | 0.088", "0.50 | 0.31 | 0.039 | 0.039", "0.75 | 0.46 | 0.089 | 0.010", "1.00 | 0.62 | 0.158 | 0.000", "1.95 | 1.20 | 0.608 | 0.145", "2.91 | 1.79 | 1.375 | 0.611", "3.86 | 2.38 | (2.326) | 1.413", "4.83 | 2.98 | – | 2.615"]}, "host_crystal": {"primitive_cell_Å": ["3.0779 0.0000 0.0000", "-1.5390 2.6655 0.0000", "0.0000 0.0000 10.0772"], "supercell_matrix": [[0, 4, 0], [2, -1, -1], [-5, -2, 0]], "nearest_image_Å": 12.3, "means_over_directions_in_r²SCAN": {"optical_permittivity": 6.64, "static_permittivity": 10.0, "mean_longitudinal_optical_phonon_meV": 121}, "masses_of_one_band_and_valley_in_HSE06": {"electron": {"density_of_states": 0.35, "harmonic_mean": 0.34}, "hole": {"density_of_states": 1.6, "harmonic_mean": 0.68}}}, "notes_on_the_results": {"notes_with_values_in_HSE06_unless_they_name_another_method": ["This Ti_Si–v_Si(0) lies 0.06 eV above the lowest that was found at that charge, which has a net spin of 0 μB against this one's 2. The level between the two charges' lowest states is at 1.08 eV from the valence band's edge.", "The search for starts, in HSE06 or r²SCAN, met a state well under its own lowest Ti_Si–v_Si(0), at this charge or another, in which the host had rearranged further or another defect had formed. That state wasn't taken as a start.", "Ti_Si–v_Si(0) has opposed moments, and may be a broken-symmetry stand-in for its true spin state.", "The search for starts, in HSE06 or r²SCAN, met a state well under its own lowest Ti_Si–v_Si(-1), at this charge or another, in which the host had rearranged further or another defect had formed. That state wasn't taken as a start.", "In the search for starts Ti_Si–v_Si(-1) had another spin within 0.1 eV, so its spin is undecided.", "In the search for starts this pair at 0 lay above its separated parts at every Fermi level, so there it isn't bound, and would last only while they can't move.", "One carrier changes the net spin by only 1 μB, so no single capture joins the two charges' lowest states."]}, "run_times": ["HSE06 relaxation and search for lower electronic states in our DFT code, 3 runs (159 atoms): 24 to 29 s each on one H100.", "HSE06 in our DFT code: both charges' relaxations, the points of both curves, and the searches for lower electronic states (159 atoms): 224 s on one H100.", "HSE06 relaxation of the perfect supercell, and band edges in the primitive cell, in our DFT code (160 atoms): 12 s on one H200.", "HSE06 electron–phonon couplings with the band edges in our DFT code (159 atoms): 135 s on one H100.", "DD-r²SCAN in our DFT code: both charges' relaxations, the points of both curves, and the searches for lower electronic states (159 atoms): 264 s on one H100.", "DD-r²SCAN relaxation of the perfect supercell, and band edges in the primitive cell, in our DFT code (160 atoms): 15 s on one H100.", "HISS in our DFT code: both charges' relaxations, the points of both curves, and the searches for lower electronic states (159 atoms): 280 s on one H100.", "HISS relaxation of the perfect supercell, and band edges in the primitive cell, in our DFT code (160 atoms): 33 s on one H200.", "r²SCAN in our DFT code: both charges' relaxations, the points of both curves, and the searches for lower electronic states (159 atoms): 1,445 s on 32 vCPUs (AMD EPYC 9755).", "r²SCAN relaxation of the perfect supercell, and band edges in the primitive cell, in our DFT code (160 atoms): 17 s on 32 vCPUs (AMD EPYC)."]}